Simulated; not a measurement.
{"formula": "La3SnN2", "space_group": "Pmmn", "property": "orbital make-up of the electronic states", "method": {"name": "r²SCAN+rVV10, with Löwdin's projections of the states", "program": "our DFT code", "known_error": "In our tests on 61 crystals, our DFT code and VASP agreed within 0.05 eV on a centre and 1 point on a share nine times in ten, but another choice of orbitals often changes a share by 10 to 60% of itself, and typically moves a centre by 0.1 eV, or by 0.3 for an early metal's d and 0.7 for a metal's p."}, "notes": ["Our DFT code projects the states on free atoms' orbitals, made orthogonal by Löwdin's method, and our own script averages over energy, so counts and shares are approximate.", "A shell's centre is the mean energy of the middle 80% of its filled states, over all its element's atoms, and its marks are the means around their 10% and 90% points. Its count includes its share of the bonds, so a formally empty shell has one too.", "What a shell has below the lowest energy that is counted, as in the 2s bands of N, O and F, is left out, so its count can be short.", "Energies are from the Fermi level, and states are counted down to −12 eV, or −17 for Sn 5s. A shell may have gaps between its marks, so its centre is a mean and needn't be a level. Weight in a distant band can pull a mark far out, and the centre too.", "Densities of states are of both spins, and are converged to about 5%, except beside narrow peaks and in dips. Those at the Fermi level are averaged over about 0.1 eV, so beside a steep edge they take in its tail.", "The rest of the states lies in shells that aren't named, such as most elements' outer s, or in no orbital, as between the atoms. Most metals' empty p shells aren't projected on, so their neighbours' counts and shares take in part of that weight.", "The d shell of La is wide enough to take in part of the neighbours' states, so its weight in the filled states and at the Fermi level can be too high.", "The f shell of La is empty in the free atom, so its count is mixed in from other states, and its weight in the filled states and at the Fermi level depends much on the projection.", "These states are calculated without spin–orbit coupling, which would split Sn 5p."], "structure": {"origin_choice": 2, "cell": {"a": 4.149, "b": 12.764, "c": 5.634}, "sites": [["La", "2a", 0.25, 0.25, 0.2093], ["La", "4e", 0.25, 0.0242, 0.753], ["Sn", "2b", 0.25, 0.75, 0.3239], ["N", "4e", 0.25, 0.0624, 0.1623]], "relaxed_in": "r²SCAN+rVV10", "starting_structure": "a calculated one from the Alexandria database"}, "values": {"filled_shells": {"La 5d": {"electrons_per_atom": 1.7, "centre_eV": -2.06, "lower_mark_eV": -6.5, "upper_mark_eV": -0.5}, "La 4f": {"electrons_per_atom": 0.2, "centre_eV": -1.44, "lower_mark_eV": -4.4, "upper_mark_eV": -0.2}, "Sn 5s": {"electrons_per_atom": 1.5, "centre_eV": -6.36, "lower_mark_eV": -6.7, "upper_mark_eV": -5.5}, "Sn 5p": {"electrons_per_atom": 2.9, "centre_eV": -0.77, "lower_mark_eV": -2.0, "upper_mark_eV": -0.1}, "N 2p": {"electrons_per_atom": 3.8, "centre_eV": -1.97, "lower_mark_eV": -2.8, "upper_mark_eV": -1.0}}, "states_at_the_fermi_level_per_eV_per_atom": 0.53, "mean_states_per_eV_per_atom_in_ranges_from_the_fermi_level": {"−1.5 to 0 eV": 0.75, "−0.3 to 0 eV": 0.76, "0 to 0.3 eV": 0.23, "0 to 1.5 eV": 0.13}, "shares_at_the_fermi_level_percent": {"Sn 5p": 53, "La 5d": 18, "N 2p": 15, "La 4f": 7, "Sn 5s": 1, "the rest": 7}, "states_at_the_fermi_level_per_eV_per_atom_of_its_element": {"La 5d": 0.19, "La 4f": 0.077, "Sn 5s": 0.017, "Sn 5p": 1.68, "N 2p": 0.23}}, "ground_state": {"method": "r²SCAN+rVV10", "program": "our DFT code", "energy_above_hull_meV_per_atom": 48, "magnetic_order": "none"}, "notes_on_the_results": {"notes": ["Within 1.5 eV of the Fermi level the density of states, per eV and atom and averaged over about 0.1 eV, is highest (1.08) at −1.40 eV. Within 1.5 eV of the Fermi level it is lowest (0.017) at +1.20 eV."]}, "run_times": {"this_property": ["Our DFT code, r²SCAN+rVV10 single point with density of states (12 atoms, 189 k-points, 1,152-point k-mesh for the density of states): 51 s on 16 vCPUs (AMD EPYC)."]}}